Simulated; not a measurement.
{"material": "amorphous SiO₂/largely crystalline HfO₂ with an oxide layer of 75% Nb and 25% Li", "family": "dipole layers between amorphous silica and largely crystalline hafnia", "design": {"dopant": "Li", "codopant": "Nb", "share": 75}, "added_cations_1e14_per_cm2": {"Li": 1.81, "Nb": 5.44}, "method": "Learned potentials made this structure. NEP89 quenched the two films, and PET-MAD relaxed them, and then, with every mass set to 25 u, melted the middle of the stack at 5000 K, held it at 3200 K for 4.5 ps, cooled it to 1400 K in 9 ps and then to 100 K, and relaxed it. r²SCAN at 500 eV (PAW, Γ point, dipole correction) then relaxed it for up to 12 steps, towards 0.12 eV/Å. Atoms tagged 0 stayed where the potentials put them, and those tagged 2 moved as one body. The undoped stacks' and crystalline oxides' values were calculated beforehand in the DFT code, with the same PAW files. A threshold shift is the vacuum step of a blank, which is the same stack with a layer of HfO₂, less this stack's.", "check_against_measurements": "This method missed its check: for six elements, differences between mean shifts were 0.32 V off, where 0.25 was allowed and predicting no change gives 0.44. That supports a large change's direction, and not its size. The other quantities are unchecked. No measured shift was compared for Li. No measured shift was compared for Nb.", "limits": "There is no silicon channel, gate metal or fixed charge, and the layer was put at the interface by hand. The potentials have no explicit long-range electrostatics. PET-MAD's energies favour large dipoles more than r²SCAN's do, so it probably exaggerates differences between layers. The slab's free faces can set its gap. The melt's height is fixed by an assumed volume for each oxide, which the added thickness mostly repeats.", "note": "This is one small glass. Its step scatters from glass to glass by 0.6 to 1.2 V, depending on the layer, so only the mean of many is a prediction. A state's shares are as the DFT code divides it among the atoms, and another division would give other shares.", "zero_of_the_shifts": "The blank only adds HfO₂ to HfO₂, which should shift nothing, yet its vacuum step lies 0.26 ± 0.05 V from that of the stack with no layer, for an unknown cause. So the zero of these shifts is unsure by about that much, and those from the blank were mostly more negative than the measured ones.", "threshold_shift_of_all_cells_V": {"mean": -0.38, "standard_error": 0.066, "cells": 128, "mean_from_the_stack_with_no_layer": -0.116}, "r2SCAN": {"vacuum_step_hafnia_less_silica_eV": -1.234, "slab_gap_eV": 2.05, "highest_filled_state_shares": {"O": 0.93, "Si": 0.05, "Hf": 0.0, "Nb": 0.0, "Li": 0.03}, "lowest_empty_state_shares": {"O": 0.3, "Si": 0.01, "Hf": 0.02, "Nb": 0.66, "Li": 0.0}, "threshold_shift_V": 0.466, "largest_force_left_eV_per_angstrom": 0.08, "dopants": {"Li": {"effective_coordination_number": 2.83, "oxygen_bond_angstrom": 1.93, "share_of_its_oxygens_on_Si": 0.71, "share_of_its_oxygens_on_Hf": 0.29}, "Nb": {"effective_coordination_number": 4.89, "oxygen_bond_angstrom": 1.922, "share_of_its_oxygens_on_Si": 0.27, "share_of_its_oxygens_on_Hf": 0.62}}, "Si_O_Si_bridges": 43, "oxygens_on_one_Si": 10, "O_O_bonds": 0}, "structure_from_the_learned_potentials": {"cell_angstrom": [10.5, 10.5, 29.0], "elements": "O Si Si O O Si Si O O Si O O O O O O Si Si O O O O O Si O O O O O Si O O Si Si Si O O O O O Si O Si O O Si O Si O O O O O O Si Si Si O Si O Si O O O O O Si Si Si O O O O O Hf O O O O O Hf O Hf O Hf O O O O Hf O O O O O Hf O Hf Hf O Hf O O Hf Hf O O O O Hf O O Hf O O Hf Hf O Hf Hf O Hf Hf O O O Hf O O O O Hf O Hf O O Hf Hf O O O O O O O O O Nb O O O Nb Nb O O O O Li Li O Nb Nb Nb O O O O O", "tags": "100010010110110111110011000011111010011100101100100110011100101100100111222212212121221211222221122221211212112212211212111111212112211222111111111111111111111111111111", "positions_angstrom": [[0.472, 0.852, 13.64], [0.858, 0.258, 6.542], [0.683, 7.931, 6.194], [0.767, 7.976, 7.824], [3.259, 1.947, 16.042], [5.648, 7.048, 6.448], [1.409, 3.101, 6.607], [0.188, 6.511, 13.957], [6.904, 7.275, 5.396], [1.658, 10.283, 13.268], [8.377, 1.097, 19.451], [8.52, 2.298, 8.069], [3.386, 6.963, 13.238], [8.044, 9.451, 14.465], [2.857, 6.079, 7.914], [9.014, 9.972, 12.068], [9.787, 6.214, 12.668], [7.678, 9.899, 12.977], [4.994, 7.57, 10.936], [2.195, 9.261, 9.971], [10.346, 3.455, 6.349], [1.143, 9.414, 5.66], [1.296, 3.002, 10.782], [10.111, 8.934, 11.554], [4.306, 6.373, 5.792], [8.108, 4.556, 6.848], [7.948, 8.412, 7.481], [8.141, 2.042, 5.596], [0.901, 9.06, 12.499], [8.035, 2.945, 9.501], [5.879, 2.977, 12.551], [9.357, 3.666, 10.065], [4.123, 6.548, 11.829], [8.178, 8.204, 5.86], [5.733, 8.969, 10.865], [1.36, 10.481, 8.065], [1.685, 6.778, 5.666], [3.103, 1.337, 9.731], [6.622, 9.213, 9.517], [0.959, 5.267, 9.536], [8.206, 0.493, 6.15], [6.148, 6.028, 7.597], [7.302, 2.247, 12.356], [6.993, 0.261, 7.245], [0.01, 4.915, 12.025], [3.082, 10.489, 10.626], [1.627, 2.932, 8.194], [8.802, 3.104, 6.673], [10.134, 9.183, 9.911], [5.395, 8.51, 7.178], [6.852, 3.969, 9.099], [7.562, 2.021, 10.755], [2.932, 6.258, 10.755], [9.749, 0.4, 6.664], [2.838, 5.842, 6.32], [2.4, 2.759, 9.593], [5.207, 4.216, 13.338], [5.144, 5.336, 12.151], [6.639, 9.308, 7.913], [1.596, 1.596, 5.974], [0.235, 4.235, 10.559], [2.412, 4.269, 6.034], [4.629, 10.125, 10.815], [7.023, 0.842, 13.064], [9.667, 7.594, 5.67], [8.064, 9.692, 5.155], [2.584, 5.463, 9.398], [0.899, 9.18, 8.915], [7.376, 5.182, 8.165], [8.37, 6.059, 9.0], [8.643, 2.826, 13.157], [3.389, 4.043, 9.572], [4.467, 6.603, 22.034], [4.137, 8.353, 23.845], [2.988, 10.103, 23.419], [6.945, 4.853, 23.798], [1.199, 2.417, 17.865], [9.39, 8.356, 23.842], [6.988, 10.107, 21.839], [2.492, 9.914, 14.579], [0.324, 1.354, 22.312], [3.25, 3.824, 18.406], [5.581, 4.853, 22.32], [3.577, 6.346, 18.833], [2.991, 3.103, 23.416], [1.693, 4.859, 23.795], [10.212, 8.011, 16.28], [6.994, 6.597, 21.837], [8.25, 4.86, 20.054], [2.027, 10.185, 19.655], [4.464, 3.103, 22.026], [4.463, 10.106, 22.034], [9.715, 6.607, 22.029], [1.692, 1.354, 23.785], [9.389, 4.859, 23.845], [4.5, 8.199, 18.487], [8.62, 9.997, 17.36], [8.244, 6.604, 23.422], [5.579, 1.356, 22.323], [9.387, 1.349, 23.84], [8.242, 3.104, 23.427], [9.705, 7.382, 11.566], [1.739, 3.107, 21.832], [2.013, 2.796, 19.714], [7.337, 2.959, 19.694], [6.994, 3.104, 21.841], [8.932, 5.471, 15.726], [9.715, 3.108, 22.037], [0.522, 1.382, 20.125], [9.924, 1.32, 18.069], [9.708, 10.104, 22.024], [6.948, 8.353, 23.791], [2.399, 3.696, 16.429], [1.739, 10.101, 21.832], [1.743, 6.603, 21.832], [9.851, 4.934, 18.661], [7.293, 6.69, 19.731], [4.133, 1.358, 23.844], [1.908, 6.784, 19.777], [2.991, 6.602, 23.42], [9.015, 3.162, 18.377], [6.999, 10.14, 19.715], [9.882, 8.414, 18.343], [6.21, 3.457, 18.094], [0.824, 4.849, 20.085], [4.311, 5.083, 16.46], [0.33, 4.858, 22.318], [3.151, 1.281, 19.943], [1.696, 8.356, 23.789], [0.578, 10.104, 18.198], [0.541, 8.365, 20.156], [8.242, 10.103, 23.421], [6.945, 1.358, 23.8], [3.691, 0.047, 16.051], [0.794, 6.824, 18.127], [4.135, 4.849, 23.839], [0.328, 8.357, 22.314], [5.577, 8.355, 22.32], [0.985, 3.443, 14.68], [6.113, 9.474, 17.99], [5.637, 4.853, 20.189], [5.995, 1.374, 20.211], [8.791, 6.584, 18.304], [5.781, 8.301, 20.199], [6.661, 8.95, 12.177], [6.415, 4.428, 14.512], [8.229, 6.114, 13.157], [3.915, 6.539, 15.145], [8.33, 8.539, 19.74], [3.962, 7.92, 16.363], [3.782, 4.288, 14.072], [4.96, 4.824, 18.353], [7.197, 9.384, 16.225], [5.965, 6.534, 18.183], [7.315, 7.574, 16.156], [2.555, 0.422, 12.091], [5.652, 6.862, 14.479], [1.934, 4.907, 13.59], [8.846, 7.681, 9.117], [9.579, 1.727, 16.008], [10.088, 2.306, 14.376], [7.353, 6.007, 14.803], [0.216, 6.31, 15.902], [5.612, 10.276, 15.592], [2.088, 5.804, 15.496], [3.338, 9.91, 17.915], [3.092, 8.479, 19.966], [0.514, 4.643, 16.995]]}, "structure_after_r2SCAN": {"cell_angstrom": [10.5, 10.5, 29.0], "elements": "O Si Si O O Si Si O O Si O O O O O O Si Si O O O O O Si O O O O O Si O O Si Si Si O O O O O Si O Si O O Si O Si O O O O O O Si Si Si O Si O Si O O O O O Si Si Si O O O O O Hf O O O O O Hf O Hf O Hf O O O O Hf O O O O O Hf O Hf Hf O Hf O O Hf Hf O O O O Hf O O Hf O O Hf Hf O Hf Hf O Hf Hf O O O Hf O O O O Hf O Hf O O Hf Hf O O O O O O O O O Nb O O O Nb Nb O O O O Li Li O Nb Nb Nb O O O O O", "tags": "100010010110110111110011000011111010011100101100100110011100101100100111222212212121221211222221122221211212112212211212111111212112211222111111111111111111111111111111", "positions_angstrom": [[0.224, 0.797, 13.495], [0.858, 0.258, 6.542], [0.683, 7.931, 6.194], [0.767, 7.976, 7.824], [2.87, 1.865, 15.892], [5.648, 7.048, 6.448], [1.409, 3.101, 6.607], [-0.206, 6.628, 13.856], [6.904, 7.275, 5.396], [1.408, 10.22, 13.184], [7.991, 1.034, 19.355], [8.52, 2.298, 8.069], [3.236, 7.091, 13.079], [7.83, 9.621, 14.372], [2.857, 6.079, 7.914], [8.759, 9.978, 11.924], [9.509, 6.23, 12.528], [7.428, 9.867, 12.847], [4.794, 7.56, 10.716], [2.163, 9.246, 9.98], [10.346, 3.455, 6.349], [1.143, 9.414, 5.66], [1.241, 3.043, 10.791], [9.875, 8.942, 11.44], [4.306, 6.373, 5.792], [8.108, 4.556, 6.848], [7.948, 8.412, 7.481], [8.141, 2.042, 5.596], [0.667, 9.024, 12.376], [7.973, 2.894, 9.483], [5.58, 2.951, 12.298], [9.275, 3.532, 10.168], [3.948, 6.583, 11.69], [8.178, 8.204, 5.86], [5.616, 8.911, 10.807], [1.36, 10.481, 8.065], [1.685, 6.778, 5.666], [3.045, 1.344, 9.792], [6.552, 9.231, 9.511], [0.844, 5.202, 9.415], [8.206, 0.493, 6.15], [6.148, 6.028, 7.597], [6.969, 2.146, 12.174], [6.993, 0.261, 7.245], [-0.102, 4.995, 11.938], [3.018, 10.48, 10.663], [1.627, 2.932, 8.194], [8.802, 3.104, 6.673], [10.064, 9.208, 9.82], [5.395, 8.51, 7.178], [6.852, 3.969, 9.099], [7.367, 1.911, 10.61], [2.7, 6.272, 10.704], [9.749, 0.4, 6.664], [2.838, 5.842, 6.32], [2.358, 2.767, 9.618], [4.958, 4.201, 13.122], [4.992, 5.388, 11.997], [6.639, 9.308, 7.913], [1.596, 1.596, 5.974], [0.138, 4.23, 10.51], [2.412, 4.269, 6.034], [4.561, 10.114, 10.869], [6.588, 0.715, 12.772], [9.667, 7.594, 5.67], [8.064, 9.692, 5.155], [2.472, 5.442, 9.352], [0.899, 9.18, 8.915], [7.376, 5.182, 8.165], [8.402, 6.01, 9.008], [8.29, 2.665, 13.04], [3.33, 4.063, 9.592], [4.035, 6.478, 21.802], [3.705, 8.227, 23.613], [2.556, 9.978, 23.187], [6.514, 4.728, 23.567], [0.771, 2.367, 17.682], [8.958, 8.231, 23.61], [6.557, 9.981, 21.608], [2.15, 9.786, 14.527], [-0.107, 1.228, 22.081], [2.863, 3.712, 18.256], [5.15, 4.727, 22.089], [3.214, 6.224, 18.645], [2.56, 2.978, 23.185], [1.262, 4.733, 23.563], [9.768, 7.996, 16.09], [6.562, 6.472, 21.606], [7.843, 4.725, 19.844], [1.651, 10.067, 19.446], [4.033, 2.978, 21.794], [4.031, 9.981, 21.803], [9.284, 6.482, 21.798], [1.26, 1.228, 23.553], [8.957, 4.733, 23.614], [4.116, 8.077, 18.285], [8.196, 9.953, 17.302], [7.813, 6.478, 23.19], [5.148, 1.23, 22.092], [8.955, 1.224, 23.609], [7.811, 2.979, 23.196], [9.404, 7.406, 11.428], [1.307, 2.982, 21.601], [1.613, 2.694, 19.518], [6.873, 2.846, 19.474], [6.563, 2.979, 21.609], [8.63, 5.382, 15.597], [9.283, 2.982, 21.805], [0.109, 1.279, 19.905], [9.519, 1.21, 17.938], [9.277, 9.978, 21.792], [6.516, 8.228, 23.559], [1.999, 3.614, 16.287], [1.307, 9.975, 21.6], [1.312, 6.478, 21.601], [9.412, 4.743, 18.436], [6.921, 6.573, 19.515], [3.702, 1.233, 23.613], [1.516, 6.666, 19.539], [2.559, 6.477, 23.188], [8.524, 3.034, 18.096], [6.638, 10.032, 19.48], [9.502, 8.333, 18.145], [5.779, 3.306, 17.832], [0.406, 4.743, 19.84], [3.863, 4.929, 16.262], [-0.102, 4.732, 22.086], [2.738, 1.175, 19.755], [1.264, 8.23, 23.558], [0.199, 10.008, 18.001], [0.137, 8.227, 19.941], [7.811, 9.977, 23.189], [6.513, 1.232, 23.568], [3.373, -0.016, 15.917], [0.53, 6.859, 17.82], [3.704, 4.724, 23.608], [-0.103, 8.232, 22.082], [5.145, 8.229, 22.089], [0.619, 3.359, 14.547], [5.715, 9.372, 17.764], [5.237, 4.685, 19.953], [5.57, 1.24, 19.967], [8.477, 6.464, 18.131], [5.392, 8.176, 19.966], [6.511, 8.742, 12.145], [6.155, 4.295, 14.319], [7.952, 5.964, 12.957], [3.534, 6.461, 14.931], [7.935, 8.409, 19.547], [3.599, 7.81, 16.188], [3.494, 4.302, 13.765], [4.572, 4.704, 18.1], [6.847, 9.35, 16.036], [5.621, 6.4, 17.949], [7.029, 7.553, 15.873], [2.42, 0.37, 12.112], [5.335, 6.629, 14.421], [1.585, 4.63, 13.362], [8.959, 7.608, 9.027], [9.237, 1.586, 15.85], [9.748, 2.184, 14.24], [7.089, 5.882, 14.625], [-0.109, 6.311, 15.78], [5.278, 10.202, 15.364], [1.717, 5.72, 15.218], [2.981, 9.821, 17.749], [2.692, 8.351, 19.754], [0.201, 4.628, 16.856]]}, "run_times": ["melt and quench of 2 cells with the learned potential PET-MAD, 64 runs (168 atoms): 2,368 to 6,025 s each on 4 vCPUs (AMD EPYC, Intel Xeon).", "r²SCAN relaxation, 128 runs (168 atoms): 86 to 1,017 s each on 16 vCPUs (AMD EPYC, Intel Xeon).", "HSE06 single point, 4 runs (168 atoms): 381 to 480 s each on 16 vCPUs (AMD EPYC)."]}